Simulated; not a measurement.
{"formula": "La2TiIr4Ga3", "space_group": "P-4m2", "property": "Bader charges", "method": {"name": "r²SCAN, with Bader's analysis of the density", "program": "our DFT code", "known_error": "In our tests on over 100 crystals, our DFT code's and VASP's mean charges of an element differed by 0.01 e in the median, and by about 0.3 e at most, in perchlorates, where our DFT code's match a calculation with all the electrons."}, "notes": ["Sites are numbered by element in the order of the structure's list, and are given only where an element's atoms differ by 0.05 e or more.", "A Bader charge is not an oxidation state: in a salt it's usually smaller, and in an alloy it also counts how the atoms share the space.", "Our own script averages the atoms' charges, and gives any maximum of the density on a bond between two like atoms of a non-metal or metalloid to those atoms.", "Electrons between the atoms, as in an electride, count as an atom's unless the density has a maximum there.", "The values leave out spin–orbit coupling."], "structure": {"cell": {"a": 4.237, "c": 10.632}, "sites": [["La", "2g", 0, 0.5, 0.2654], ["Ti", "1a", 0, 0, 0], ["Ir", "1c", 0.5, 0.5, 0.5], ["Ir", "1d", 0, 0, 0.5], ["Ir", "2g", 0, 0.5, 0.8638], ["Ga", "1b", 0.5, 0.5, 0], ["Ga", "2g", 0, 0.5, 0.6224]], "relaxed_in": "r²SCAN", "starting_structure": "a calculated one from the Alexandria database"}, "values": {"mean_charges_e": {"La": 1.61, "Ti": 1.4, "Ir": -1.41, "Ga": 0.34}, "charges_of_unlike_sites_e": {"Ir1": -1.02, "Ir2": -1.03, "Ir3": -1.8}, "mean_basin_volumes_Å3": {"La": 20.7, "Ti": 11.1, "Ir": 24.3, "Ga": 13.8}}, "ground_state": {"method": "r²SCAN", "program": "our DFT code", "energy_above_hull_meV_per_atom": 21, "magnetic_order": "none"}, "run_times": {"this_property": ["Our DFT code, r²SCAN single point with Bader charges (10 atoms, 432 k-points): 55 s on 4 vCPUs (AMD EPYC)."]}}